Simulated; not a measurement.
{"formula": "Y8Si3PTe4", "space_group": "R-3m", "property": "orbital make-up of the electronic states", "method": {"name": "r²SCAN+rVV10, with Löwdin's projections of the states", "program": "our DFT code", "known_error": "In our tests on 61 crystals, our DFT code and VASP agreed within 0.05 eV on a centre and 1 point on a share nine times in ten, but another choice of orbitals often changes a share by 10 to 60% of itself, and typically moves a centre by 0.1 eV, or by 0.3 for an early metal's d and 0.7 for a metal's p."}, "notes": ["Our DFT code projects the states on free atoms' orbitals, made orthogonal by Löwdin's method, and our own script averages over energy, so counts and shares are approximate.", "A shell's centre is the mean energy of the middle 80% of its filled states, over all its element's atoms, and its marks are the means around their 10% and 90% points. Its count includes its share of the bonds, so a formally empty shell has one too.", "Energies are from the Fermi level, and states are counted down to −17 eV. A shell may have gaps between its marks, so its centre is a mean and needn't be a level. Weight in a distant band can pull a mark far out, and the centre too.", "Densities of states are of both spins, and are converged to about 5%, except beside narrow peaks and in dips. Those at the Fermi level are averaged over about 0.1 eV, so beside a steep edge they take in its tail.", "The rest of the states lies in shells that aren't named, such as most elements' outer s, or in no orbital, as between the atoms. Most metals' empty p shells aren't projected on, so their neighbours' counts and shares take in part of that weight.", "The d shell of Y is wide enough to take in part of the neighbours' states, so its weight in the filled states and at the Fermi level can be too high.", "These states are calculated without spin–orbit coupling, which would split Te 5p."], "structure": {"cell": {"a": 8.39, "c": 21.151}, "sites": [["Y", "6c", 0, 0, 0.2399], ["Y", "18h", 0.1667, 0.8333, 0.5722], ["Si", "9d", 0.5, 0, 0.5], ["P", "3b", 0, 0, 0.5], ["Te", "3a", 0, 0, 0], ["Te", "9e", 0.5, 0, 0]], "relaxed_in": "r²SCAN+rVV10", "starting_structure": "a calculated one from the Alexandria database"}, "values": {"filled_shells": {"Y 4d": {"electrons_per_atom": 2.0, "centre_eV": null, "lower_mark_eV": null, "upper_mark_eV": -0.9}, "Si 3p": {"electrons_per_atom": 3.3, "centre_eV": -1.65, "lower_mark_eV": -3.2, "upper_mark_eV": -1.0}, "P 3p": {"electrons_per_atom": 4.0, "centre_eV": -3.0, "lower_mark_eV": -4.1, "upper_mark_eV": -2.1}, "Te 5s": {"electrons_per_atom": 1.6, "centre_eV": -12.06, "lower_mark_eV": -12.4, "upper_mark_eV": -11.5}, "Te 5p": {"electrons_per_atom": 4.6, "centre_eV": -3.69, "lower_mark_eV": -4.8, "upper_mark_eV": -2.3}}, "states_at_the_fermi_level_per_eV_per_atom": 0.18, "mean_states_per_eV_per_atom_in_ranges_from_the_fermi_level": {"−1.5 to 0 eV": 0.43, "−0.3 to 0 eV": 0.16, "0 to 0.3 eV": 0.23, "0 to 1.5 eV": 0.39}, "shares_at_the_fermi_level_percent": {"Y 4d": 79, "Si 3p": 9, "Te 5p": 6, "P 3p": 1, "the rest": 5}, "states_at_the_fermi_level_per_eV_per_atom_of_its_element": {"Y 4d": 0.28, "Si 3p": 0.08, "P 3p": 0.031, "Te 5s": 0.001, "Te 5p": 0.045}}, "ground_state": {"method": "r²SCAN+rVV10", "program": "our DFT code", "energy_above_hull_meV_per_atom": 2, "magnetic_order": "none"}, "notes_on_the_results": {"notes": ["Part of Y 4d lies far down, among the s bands, which pull its lower mark down to −7.8 eV, and can pull its centre too, which comes out at −2.83 eV, so neither is given as a value.", "Within 1.5 eV of the Fermi level the density of states, per eV and atom and averaged over about 0.1 eV, is highest (1.24) at −1.45 eV. It stays above half of that from −1.88 to −1.12 eV, which reaches beyond those 1.5 eV. Within 1.5 eV of the Fermi level it is lowest (0.071) at −0.45 eV."]}, "run_times": {"this_property": ["Our DFT code, r²SCAN+rVV10 single point with density of states (16 atoms, 5×5×5 k-mesh, 10×10×10 k-mesh for the density of states): 43 s on 16 vCPUs (AMD EPYC)."]}}